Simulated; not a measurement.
{"formula": "Ba3MnTa2O9", "space_group": "P-3m1", "property": "electronic permittivity and Born charges", "method": {"name": "HSE06 perturbation theory, with the ions held, on the structure from r²SCAN+U (U = 1.7 eV on Mn), in its magnetic order and averaged over that order's domains", "program": "dft", "known_error": "In our tests of HSE06 on 15 magnetic insulators, beside four in which it gave no value or didn't finish, the electronic permittivity was typically 6% from the measured one, and no crystal's mean error was much over 10%, except in two compounds of Eu, whose values were 20 and 51% too high."}, "notes": ["The indices and the reflectance, at normal incidence, hold well below the gap and above the vibrations, and the polarisability is by Clausius and Mossotti's relation. A single permittivity is a mean over directions, and the single index and the reflectance follow from the mean electronic permittivity. The principal indices are listed lowest first, and the birefringence is their spread.", "Tensors have x along a and y in the plane of a and b, and a Born tensor is that of the atom at its site's listed position, with a row for each direction of the field. An element's sites are numbered in the structure's order.", "The structure's stability wasn't tested in HSE06.", "The values leave out spin–orbit coupling.", "The remaining notes are on the crystal's structure and ground state.", "In our tests on oxides of divalent Mn or Ni, the gap in r²SCAN with a U was mostly too narrow, by up to 1.8 eV.", "r²SCAN+U can choose the wrong magnetic order, or give one to a crystal that really has none."], "caution": "Some of these results are doubtful; see the notes after them.", "values": {"electronic_permittivity": 4.25, "refractive_index": 2.06, "principal_refractive_indices": [2.048, 2.067, 2.067], "birefringence": 0.018, "reflectance_below_the_gap": 0.12, "electronic_polarisability_Å3_per_formula_unit": 26.2, "electronic_permittivity_tensor": [[4.27, 0, 0], [0, 4.27, 0], [0, 0, 4.2]], "born_charges_e": [{"site": "Ba1", "mean": 2.76, "tensor": [[2.96, 0, 0], [0, 2.96, 0], [0, 0, 2.35]]}, {"site": "Ba2", "mean": 2.79, "tensor": [[2.69, 0, 0], [0, 2.69, 0], [0, 0, 2.97]]}, {"site": "Mn", "mean": 2.92, "tensor": [[2.86, 0, 0], [0, 2.86, 0], [0, 0, 3.03]]}, {"site": "Ta", "mean": 6.57, "tensor": [[6.72, 0, 0], [0, 6.72, 0], [0, 0, 6.26]]}, {"site": "O1", "mean": -2.92, "tensor": [[-1.89, 0, 0], [0, -4.0, -1.55], [0, -1.42, -2.86]]}, {"site": "O2", "mean": -2.61, "tensor": [[-2.99, 0.62, -0.8], [0.62, -2.28, 0.46], [-0.81, 0.47, -2.55]]}]}, "structure": {"cell": {"a": 5.827, "c": 7.175}, "sites": [["Ba", "1a", 0, 0, 0], ["Ba", "2d", "1/3", "2/3", 0.3375], ["Mn", "1b", 0, 0, 0.5], ["Ta", "2d", "1/3", "2/3", 0.8272], ["O", "3e", 0.5, 0, 0], ["O", "6i", 0.1741, 0.8259, 0.68]], "relaxed_in": "r²SCAN+U (U = 1.7 eV on Mn)", "starting_structure": "a calculated one from the Materials Project"}, "ground_state": {"method": "r²SCAN+U", "program": "dft", "energy_above_hull_meV_per_atom": 0, "magnetic_order": "antiferromagnetic"}, "notes_on_the_results": {"notes": ["Those differ slightly, which adds to the error of any difference between the runs, and can by itself fail a check.", "The field's k-mesh was a little too coarse. So HSE06's response is corrected by half of the change that PBEsol+U shows from that mesh to a converged one, since HSE06's electronic permittivity changed by about that share in our tests. Uncorrected, the mean electronic permittivity is 4.23."]}, "run_times": {"this_property": ["HSE06 single point (30 atoms, 12 k-points, spin-polarised): 23 s on 16 vCPUs (AMD EPYC).", "HSE06 DFPT permittivity and Born charges with their ground state (30 atoms, 12 k-points, spin-polarised): 35 min on 32 vCPUs (AMD EPYC).", "PBEsol+U single point (30 atoms, 24 k-points, spin-polarised): 24 s on 4 vCPUs (AMD EPYC).", "PBEsol+U single point (30 atoms, 90 k-points, spin-polarised): 17 s on 16 vCPUs (AMD EPYC).", "PBEsol+U single point with band energies, 3 runs (30 atoms, 90 k-points, spin-polarised): from 25 s (bands at 20 k-points) to 49 s (bands at 73 k-points) on 16 vCPUs (AMD EPYC), summing to 1.7 min.", "PBEsol+U DFPT permittivity and Born charges with their ground state (30 atoms, 12 k-points, spin-polarised): 2.3 min on 16 vCPUs (AMD EPYC).", "PBEsol+U DFPT permittivity and Born charges with their ground state (30 atoms, 36 k-points, further k-points of its own for the field's response, spin-polarised): 91 s on 16 vCPUs (AMD EPYC).", "Together these used 20 vCPU-hours."]}}